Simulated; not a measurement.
{"formula": "LaSn", "space_group": "Cmcm", "property": "vacancy", "of": {"defect": "La vacancy", "charge": 0}, "method": {"name": "r²SCAN supercell, relaxed in a fixed cell", "program": "dft", "known_error": "In 25 pure metals the vacancy's energy was 0.3 eV from the measured one on average and up to 1.1 eV off; no alloy or metallic compound was checked, and of magnetic compounds only two oxides, whose O vacancies were 0.3 and 0.9 eV too high."}, "notes": ["It is in a supercell of 48 atoms that repeats every 12.0 Å.", "Its cell was run without spin, so no moment was looked for.", "In the compound the chemical potential of La is at most its element's, and wherever it is lower, the vacancy costs less by as much.", "The values leave out spin–orbit coupling."], "values": {"formation_energy_with_its_atom_put_in_its_element_eV": 2.94, "the_same_with_no_atom_moved_eV": 3.08, "element_as": "double hcp La (space group P6_3/mmc)", "change_of_net_moment_muB": null}, "structure": {"cell": {"a": 4.839, "b": 12.006, "c": 4.446}, "sites": [["La", "4c", 0, 0.1361, 0.25], ["Sn", "4c", 0, 0.4136, 0.25]], "relaxed_in": "r²SCAN", "starting_structure": "a calculated one from the Materials Project"}, "ground_state": {"method": "r²SCAN", "program": "dft", "energy_above_hull_meV_per_atom": 0, "magnetic_order": "none"}, "notes_on_the_results": {"notes": ["Relaxing moves the nearest atoms: 7 Sn by between 0.03 Å inwards and 0.13 Å outwards; 2 La by 0.10 Å inwards.", "A learned potential (PET-OMat) gave DFT its first guess, and found no other low minimum by pushing the atoms around this vacancy."]}, "run_times": {"this_property": ["The learned potential PET-OMat, relaxations of a supercell with a vacancy (47 atoms, 1 defect position): 30 s on 16 vCPUs (AMD EPYC).", "r²SCAN relaxation in a fixed cell, 2 runs (16 k-points, 4 steps): 23 s (48 atoms) and 85 s (47 atoms) on 16 vCPUs.", "r²SCAN single point, 2 runs (4 atoms): 10 s (192 k-points) and 27 s (1,152 k-points) on 4 vCPUs (Intel Xeon).", "r²SCAN single point, 2 runs (47 atoms): 35 s (16 k-points) and 2.4 min (96 k-points) on 16 vCPUs (Intel Xeon).", "Together these used 87 vCPU-minutes.", "Its runs, timed or not, include those on the perfect crystal, but not any shared ones behind its element's energy."]}}